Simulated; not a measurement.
{"formula": "HgRuF6", "space_group": "P-1", "property": "Bader charges", "method": {"name": "r²SCAN, with Bader's analysis of the density", "program": "our DFT code", "known_error": "In our tests on over 100 crystals, our DFT code's and VASP's mean charges of an element differed by 0.01 e in the median, and by about 0.3 e at most, in perchlorates, where our DFT code's match a calculation with all the electrons."}, "notes": ["A Bader charge is not an oxidation state: in a salt it's usually smaller, and in an alloy it also counts how the atoms share the space.", "Our own script averages the atoms' charges, and gives any maximum of the density on a bond between two like atoms of a non-metal or metalloid to those atoms.", "The values leave out spin–orbit coupling.", "The remaining notes are on the crystal's structure and ground state.", "The magnetic orders were compared without spin–orbit coupling, which is strong on Ru, and can change which is lowest.", "r²SCAN can choose the wrong magnetic order, or give one to a crystal that really has none."], "caution": "The crystal's structure or ground state is in some doubt; see the notes after the results.", "values": {"mean_charges_e": {"Hg": 1.41, "Ru": 2.23, "F": -0.61}, "mean_basin_volumes_Å3": {"Hg": 18.4, "Ru": 10.5, "F": 14.3}}, "structure": {"cell": {"a": 4.955, "b": 5.223, "c": 5.744, "alpha": 93.22, "beta": 113.94, "gamma": 117.66}, "sites": [["Hg", "1a", 0, 0, 0], ["Ru", "1g", 0, 0.5, 0.5], ["F", "2i", 0.1622, 0.2926, 0.7193], ["F", "2i", 0.1809, 0.438, 0.2732], ["F", "2i", 0.4351, 0.8791, 0.7369]], "relaxed_in": "r²SCAN", "starting_structure": "a calculated one, made by putting other elements into a structure from the Materials Project or the Crystallography Open Database and relaxing it with the learned potential PET-OMat"}, "ground_state": {"method": "r²SCAN", "program": "our DFT code", "energy_above_hull_meV_per_atom": 0, "magnetic_order": "ferromagnetic", "kind_of_order_is_decided_in_this_method": false}, "notes_on_the_results": {"notes": ["The remaining notes are on the crystal's structure and ground state.", "The crystal's relaxation began in space group R-3 with 8 atoms in the primitive cell, and didn't keep that symmetry.", "The magnetic order is undecided, since the lowest states are too close to rank with confidence.", "Without a U, the gap in r²SCAN of a compound with moments on an open d shell can be several times too narrow."]}, "run_times": {"this_property": ["Our DFT code, r²SCAN single point with Bader charges (8 atoms, 392 k-points, spin-polarised): 22 s on 16 vCPUs (AMD EPYC)."]}}